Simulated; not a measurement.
{"formula": "CaCu2F6", "space_group": "C2/m", "property": "electronic permittivity and Born charges", "method": {"name": "HSE06 perturbation theory, with the ions held, on the structure from r²SCAN, in its magnetic order and averaged over that order's domains", "program": "dft", "known_error": "In our tests of HSE06 on 15 magnetic insulators, beside four in which it gave no value or didn't finish, the electronic permittivity was typically 6% from the measured one, and no crystal's mean error was much over 10%, except in two compounds of Eu, whose values were 20 and 51% too high."}, "notes": ["The indices and the reflectance, at normal incidence, hold well below the gap and above the vibrations, and the polarisability is by Clausius and Mossotti's relation. A single permittivity is a mean over directions, and the single index and the reflectance follow from the mean electronic permittivity. The principal indices are listed lowest first, and the birefringence is their spread.", "Tensors have x along a and y in the plane of a and b, and a Born tensor is that of the atom at its site's listed position, with a row for each direction of the field. An element's sites are numbered in the structure's order.", "The structure's stability wasn't tested in HSE06.", "The remaining notes are on the crystal's structure and ground state.", "r²SCAN can choose the wrong magnetic order, or give one to a crystal that really has none."], "caution": "The crystal's structure or ground state is in some doubt; see the notes after the results.", "values": {"electronic_permittivity": 2.21, "refractive_index": 1.49, "principal_refractive_indices": [1.431, 1.5, 1.528], "birefringence": 0.097, "reflectance_below_the_gap": 0.038, "electronic_polarisability_Å3_per_formula_unit": 8.31, "electronic_permittivity_tensor": [[2.09, 0, 0.08], [0, 2.33, 0], [0.08, 0, 2.21]], "born_charges_e": [{"site": "Ca", "mean": 2.39, "tensor": [[2.12, 0, -0.01], [0, 2.43, 0], [0.02, 0, 2.63]]}, {"site": "Cu", "mean": 2.1, "tensor": [[1.93, 0, 0.25], [0, 2.34, 0], [0.24, 0, 2.03]]}, {"site": "F1", "mean": -1.11, "tensor": [[-1.26, 0, 0.02], [0, -0.64, 0], [0.08, 0, -1.41]]}, {"site": "F2", "mean": -1.11, "tensor": [[-0.85, 0, 0.04], [0, -1.8, 0], [0.03, 0, -0.69]]}, {"site": "F3", "mean": -1.08, "tensor": [[-0.87, 0, -0.31], [0, -1.11, 0], [-0.36, 0, -1.25]]}]}, "structure": {"cell": {"a": 10.627, "b": 3.816, "c": 7.186, "beta": 123.77}, "sites": [["Ca", "2a", 0, 0, 0], ["Cu", "4i", 0.175, 0, 0.6083], ["F", "4i", -0.0009, 0, 0.6863], ["F", "4i", 0.2949, 0, 0.3909], ["F", "4i", 0.3513, 0, 0.899]], "relaxed_in": "r²SCAN", "starting_structure": "a calculated one from the Alexandria database"}, "ground_state": {"method": "r²SCAN", "program": "dft", "energy_above_hull_meV_per_atom": 48, "magnetic_order": "antiferromagnetic"}, "notes_on_the_results": {"notes": ["The remaining notes are on the crystal's structure and ground state.", "Without a U, the gap in r²SCAN of a compound with moments on an open d shell can be several times too narrow."]}, "run_times": {"this_property": ["HSE06 single point (18 atoms, 24 k-points, spin-polarised): 23 s on 16 vCPUs (AMD EPYC).", "HSE06 DFPT permittivity and Born charges with their ground state (18 atoms, 24 k-points, further k-points of its own for the field's response, spin-polarised): 5.1 min on 32 vCPUs (AMD EPYC).", "Together these used 2.8 vCPU-hours."]}}